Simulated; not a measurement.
{"formula": "Y10Al3Bi3", "space_group": "P-62m", "property": "relaxed structure and formation energy", "method": {"name": "r²SCAN", "program": "our DFT code", "known_error": "On alloys and other crystals with few anions or none in our tests, it missed measured formation enthalpies by 0.05 eV per atom and volumes by 1.5% on average. Its competing phases and elements may have used any of our builds. Put on one zero, their energies agreed within 0.13 meV per atom in nine of ten, but about one magnetic run in fifty ended in another state."}, "notes": ["A learned potential took the relaxation's first steps, and DFT finished it. No distortion of lower symmetry was looked for, except any that an order of spins or orbitals brings, so the crystal may be unstable against one.", "The values with spin–orbit coupling rest on a further run, with no atom moved and the spins started along c. All the others leave it out. In our tests on six compounds, our DFT code and VASP differed by 0.01 eV per atom on average in the coupling's effect on the formation energy.", "The hull is built from a list of measured and predicted phases of these elements, in the same method. Most of those were relaxed by a learned potential and then loosely by DFT, which in a few left the potential's cell as it was.", "In our tests the cohesive energies of 22 transition metals missed by 0.4 eV per atom on average, and a compound carries its elements' errors in proportion.", "Without spin–orbit coupling, which lowers free atoms of Tl, Pb, Bi and Po, the cohesive energy is too high.", "The states at the Fermi level are averaged over about 0.1 eV.", "A label such as Y1 counts that element's sites, in the structure's order.", "The formation energy is relative to hcp Y (ferromagnetic in r²SCAN, unlike the real metal; the moments lower that metal by about 40 meV per Y atom), fcc Al and rhombohedral Bi.", "Our list of phases has no other structure of this formula, so none was compared."], "caution": "Some of these results are doubtful; see the notes after them.", "values": {"formation_energy_eV_per_atom": -0.638, "energy_above_hull_meV_per_atom": 3, "cohesive_energy_eV_per_atom": 4.32, "band_gap_eV": 0.0, "states_at_fermi_level_per_eV_per_atom": 0.57, "unenhanced_sommerfeld_coefficient_mJ_per_K2_per_mol_of_atoms": 1.34, "density_g_per_cm3": 5.83, "volume_Å3_per_atom": 28.42, "magnetic_order": "ferromagnetic", "kind_of_order_is_decided_in_this_method": false, "net_moment_μB_per_formula_unit": 0.62, "formation_energy_with_spin_orbit_eV_per_atom": -0.623, "band_gap_with_spin_orbit_eV": 0.0, "dimensions_of_bonding": 3, "is_polar": false, "nearest_neighbours_Å": {"Y–Al": 3.07, "Y–Bi": 3.09, "Y–Y": 3.13}, "neighbours": {"Y1": "3 Al (2 at 3.07 and 1 at 3.28 Å), 2 Bi at 3.58 Å and 10 Y (2 at 3.69, 4 at 3.81 and 4 at 3.92 Å)", "Y2": "3 Bi (2 at 3.09 and 1 at 3.26 Å), 2 Al at 3.58 Å and 10 Y (2 at 3.68, 4 at 3.89 and 4 at 3.92 Å)", "Y3": "8 Y at 3.13 to 3.89 Å, 3 Al at 3.16 Å and 3 Bi at 3.24 Å", "Al": "9 Y at 3.07 to 3.58 Å", "Bi": "9 Y at 3.09 to 3.58 Å"}, "shortest_distances_of_other_pairs_Å": {"Al–Bi": 3.78}, "lowest_mixture_of_other_formulas": [{"formula": "Y5Al2Bi2", "space_group": "Cmce", "share_of_atoms": 0.844, "formation_energy_eV_per_atom": -0.76, "structure_is_from": "Alexandria"}, {"formula": "Y", "share_of_atoms": 0.156}], "energy_above_that_mixture_meV_per_atom": 3}, "structure": {"cell": {"a": 8.93, "c": 6.585}, "sites": [["Y", "3f", 0.2389, 0, 0], ["Y", "3g", 0.7618, 0, 0.5], ["Y", "4h", "1/3", "2/3", 0.2378], ["Al", "3f", 0.6057, 0, 0], ["Bi", "3g", 0.3973, 0, 0.5]], "relaxed_in": "r²SCAN", "before_relaxation": {"source": "a guess, made by putting other elements into another crystal's structure, and relaxing or resizing it with learned potentials", "space_group": "P-62m", "cell": {"a": 8.943, "c": 6.56}, "sites": [["Y", "3f", 0.24, 0, 0], ["Y", "3g", 0.7615, 0, 0.5], ["Y", "4h", "1/3", "2/3", 0.2364], ["Al", "3f", 0.6095, 0, 0], ["Bi", "3g", 0.3968, 0, 0.5]]}}, "notes_on_the_results": {"notes": ["The relaxed crystal is itself among the listed phases, one built by analogy with a form of Y₁₀Ga₃Bi₃.", "The magnetic order is undecided, since the lowest states are too close to rank with confidence. DFT often gives a metal weak moments that the real one lacks, so this one's may not be real.", "Its states at the Fermi level have no value with spin–orbit coupling, since the ground state and the further runs with it and without it don't all have the same net moment, which may or may not be the coupling's doing."]}, "run_times": {"relaxation_and_ground_state": ["The learned potential PET-MAD, first guess at the structure, which DFT may not use (16 atoms): 10 s on 4 vCPUs (AMD EPYC).", "Our DFT code, r²SCAN single point, 5 runs (16 atoms): from 18 s (96 k-points, light settings) to 57 s (36 k-points, spin-polarised) on 4 vCPUs (AMD EPYC), summing to 3.5 min.", "Our DFT code, r²SCAN single point, 8 runs: from 10 s (16 atoms, 288 k-points) to 3.3 min (32 atoms, 48 k-points, spin-polarised, light settings) on 16 vCPUs, summing to 12 min.", "Our DFT code, r²SCAN relaxation, 2 runs (16 atoms, 150 k-points): 16 s (5 steps) and 48 s (spin-polarised, 3 steps) on 16 vCPUs (AMD EPYC).", "Our DFT code, r²SCAN single point with band energies (16 atoms, 288 k-points, bands at 68 k-points, spin-polarised): 54 s on 16 vCPUs (AMD EPYC).", "Our DFT code, r²SCAN single point with density of states (16 atoms, 80 k-points, 640-point k-mesh for the density of states, spin-polarised): 32 s on 16 vCPUs (AMD EPYC).", "Our DFT code, r²SCAN+SOC single point with density of states (16 atoms, 80 k-points, 640-point k-mesh for the density of states): 1.8 min on 16 vCPUs (AMD EPYC).", "Together these used 4.5 vCPU-hours."]}}